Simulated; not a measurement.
{"series": "Ag adatoms at steps of Pd", "what_changes": "the step", "about": "These values are gathered from the members' own records, and the series may have further members that aren't given here. A pair of members is compared in the methods that have both. The methods disagree on it if two put it in opposite orders, each by more than any stated margin, and it's otherwise too close to tell if one is within that margin. Signs are counted likewise. A percentage is null where the mean size is within the margin. Agreement between methods doesn't show that they're right.", "quantities": [{"quantity": "barrier for hopping along the step's foot, in eV", "methods_and_checks": ["Plane-wave PAW in the DFT code. Sites and paths were searched on a learned potential that was corrected to each member's first method, and were converged in every semilocal one, while any hybrid's values are single points. The steps lie only four to six rows apart, and wider terraces weren't tried. That, the slab's thinness and its k-mesh can each move a small value by a large part of itself. A barrier for hopping is the highest saddle on the lowest route that was found from the adatom's lowest site to a copy of it, less that site's energy. Against 5 measured barriers along steps, r²SCAN+rVV10's median error is 35% (0.27 eV), and against 10 measured Ehrlich–Schwoebel barriers it is 0.15 eV (120% of their mean size), with 0.68 eV the worst. PBEsol's are 39% and 136%, and RPBE's 30% and 98%. Always guessing the median measured value would err by 18% and 0.05 eV (44%), so both miss our marks. It was noticed afterwards that one measured descent probably counts from a trap at the step's brink. Counted so, r²SCAN+rVV10's median error falls to 0.10 eV (85%), which still misses. Real steps have kinks, at which descent can be easier."], "members": [{"member": "a B step (with a triangular microfacet) of Pd(111)", "note": "Its own record lists a doubt.", "PBEsol": 0.38, "r²SCAN+rVV10": 0.374, "RPBE": 0.291}, {"member": "a close-packed step of Pd(100)", "note": "Its own record lists a doubt.", "PBEsol": 0.351, "r²SCAN+rVV10": 0.345, "RPBE": 0.262}, {"member": "an A step (with a square microfacet) of Pd(111)", "note": "Its own record lists a doubt.", "PBEsol": 0.331, "r²SCAN+rVV10": 0.295, "RPBE": 0.243}], "agreement": {"margin": 0.02, "all methods": {"on_each_member's_sign": {"agree": 3, "disagree": 0}, "on_each_pair's_order": {"agree": 2, "disagree": 0, "too_close_to_tell": 1}}, "r²SCAN+rVV10 against PBEsol": {"on_each_member's_sign": {"agree": 3, "disagree": 0}, "on_each_pair's_order": {"agree": 2, "disagree": 0, "too_close_to_tell": 1}, "mean_difference": -0.016, "mean_absolute_difference_as_percent_of_the_mean_size": 4.5, "mean_absolute_difference_in_changes_between_members_as_percent_of_their_mean_size": 61.2}, "RPBE against PBEsol": {"on_each_member's_sign": {"agree": 3, "disagree": 0}, "on_each_pair's_order": {"agree": 2, "disagree": 0, "too_close_to_tell": 1}, "mean_difference": -0.0887, "mean_absolute_difference_as_percent_of_the_mean_size": 25.0, "mean_absolute_difference_in_changes_between_members_as_percent_of_their_mean_size": 2.0}}}, {"quantity": "Ehrlich–Schwoebel barrier, by a hop, in eV", "methods_and_checks": ["Plane-wave PAW in the DFT code. Sites and paths were searched on a learned potential that was corrected to each member's first method, and were converged in every semilocal one, while any hybrid's values are single points. The steps lie only four to six rows apart, and wider terraces weren't tried. That, the slab's thinness and its k-mesh can each move a small value by a large part of itself. An Ehrlich–Schwoebel barrier is the descent's saddle less that of the terrace's hop. Against 5 measured barriers along steps, r²SCAN+rVV10's median error is 35% (0.27 eV), and against 10 measured Ehrlich–Schwoebel barriers it is 0.15 eV (120% of their mean size), with 0.68 eV the worst. PBEsol's are 39% and 136%, and RPBE's 30% and 98%. Always guessing the median measured value would err by 18% and 0.05 eV (44%), so both miss our marks. It was noticed afterwards that one measured descent probably counts from a trap at the step's brink. Counted so, r²SCAN+rVV10's median error falls to 0.10 eV (85%), which still misses. Real steps have kinks, at which descent can be easier."], "members": [{"member": "a B step (with a triangular microfacet) of Pd(111)", "note": "Its own record lists a doubt.", "PBEsol": 0.491, "r²SCAN+rVV10": 0.515, "RPBE": 0.35}, {"member": "a close-packed step of Pd(100)", "note": "Its own record lists a doubt.", "PBEsol": 0.24, "r²SCAN+rVV10": 0.338, "RPBE": 0.189}, {"member": "an A step (with a square microfacet) of Pd(111)", "note": "Its own record lists a doubt.", "PBEsol": 0.362, "r²SCAN+rVV10": 0.439, "RPBE": 0.268}], "agreement": {"margin": 0.02, "all methods": {"on_each_member's_sign": {"agree": 3, "disagree": 0}, "on_each_pair's_order": {"agree": 3, "disagree": 0}}, "r²SCAN+rVV10 against PBEsol": {"on_each_member's_sign": {"agree": 3, "disagree": 0}, "on_each_pair's_order": {"agree": 3, "disagree": 0}, "mean_difference": 0.0663, "mean_absolute_difference_as_percent_of_the_mean_size": 18.2, "mean_absolute_difference_in_changes_between_members_as_percent_of_their_mean_size": 29.5}, "RPBE against PBEsol": {"on_each_member's_sign": {"agree": 3, "disagree": 0}, "on_each_pair's_order": {"agree": 3, "disagree": 0}, "mean_difference": -0.0953, "mean_absolute_difference_as_percent_of_the_mean_size": 26.2, "mean_absolute_difference_in_changes_between_members_as_percent_of_their_mean_size": 35.9}}}, {"quantity": "Ehrlich–Schwoebel barrier, by exchange, in eV", "methods_and_checks": ["Plane-wave PAW in the DFT code. Sites and paths were searched on a learned potential that was corrected to each member's first method, and were converged in every semilocal one, while any hybrid's values are single points. The steps lie only four to six rows apart, and wider terraces weren't tried. That, the slab's thinness and its k-mesh can each move a small value by a large part of itself. An Ehrlich–Schwoebel barrier is the descent's saddle less that of the terrace's hop. Against 5 measured barriers along steps, r²SCAN+rVV10's median error is 35% (0.27 eV), and against 10 measured Ehrlich–Schwoebel barriers it is 0.15 eV (120% of their mean size), with 0.68 eV the worst. PBEsol's are 39% and 136%, and RPBE's 30% and 98%. Always guessing the median measured value would err by 18% and 0.05 eV (44%), so both miss our marks. It was noticed afterwards that one measured descent probably counts from a trap at the step's brink. Counted so, r²SCAN+rVV10's median error falls to 0.10 eV (85%), which still misses. Real steps have kinks, at which descent can be easier."], "members": [{"member": "a B step (with a triangular microfacet) of Pd(111)", "note": "Its own record lists a doubt.", "PBEsol": 0.439, "r²SCAN+rVV10": 0.38, "RPBE": 0.384}, {"member": "a close-packed step of Pd(100)", "note": "Its own record lists a doubt.", "PBEsol": 0.556, "r²SCAN+rVV10": 0.54, "RPBE": 0.545}, {"member": "an A step (with a square microfacet) of Pd(111)", "note": "Its own record lists a doubt.", "PBEsol": 0.603, "r²SCAN+rVV10": 0.584, "RPBE": 0.549}], "agreement": {"margin": 0.02, "all methods": {"on_each_member's_sign": {"agree": 3, "disagree": 0}, "on_each_pair's_order": {"agree": 2, "disagree": 0, "too_close_to_tell": 1}}, "r²SCAN+rVV10 against PBEsol": {"on_each_member's_sign": {"agree": 3, "disagree": 0}, "on_each_pair's_order": {"agree": 3, "disagree": 0}, "mean_difference": -0.0313, "mean_absolute_difference_as_percent_of_the_mean_size": 5.9, "mean_absolute_difference_in_changes_between_members_as_percent_of_their_mean_size": 26.2}, "RPBE against PBEsol": {"on_each_member's_sign": {"agree": 3, "disagree": 0}, "on_each_pair's_order": {"agree": 2, "disagree": 0, "too_close_to_tell": 1}, "mean_difference": -0.04, "mean_absolute_difference_as_percent_of_the_mean_size": 7.5, "mean_absolute_difference_in_changes_between_members_as_percent_of_their_mean_size": 26.8}}}, {"quantity": "energy at the step's foot, from the terrace, in eV", "methods_and_checks": ["Plane-wave PAW in the DFT code. Sites and paths were searched on a learned potential that was corrected to each member's first method, and were converged in every semilocal one, while any hybrid's values are single points. The steps lie only four to six rows apart, and wider terraces weren't tried. That, the slab's thinness and its k-mesh can each move a small value by a large part of itself. It is negative where the step's foot binds the adatom more strongly than the terrace does. It wasn't checked against measurements."], "members": [{"member": "a B step (with a triangular microfacet) of Pd(111)", "note": "Its own record lists a doubt.", "PBEsol": -0.602, "r²SCAN+rVV10": -0.647, "RPBE": -0.407}, {"member": "a close-packed step of Pd(100)", "note": "Its own record lists a doubt.", "PBEsol": -0.327, "r²SCAN+rVV10": -0.341, "RPBE": -0.216}, {"member": "an A step (with a square microfacet) of Pd(111)", "note": "Its own record lists a doubt.", "PBEsol": -0.672, "r²SCAN+rVV10": -0.675, "RPBE": -0.471}], "agreement": {"margin": 0.02, "all methods": {"on_each_member's_sign": {"agree": 3, "disagree": 0}, "on_each_pair's_order": {"agree": 3, "disagree": 0}}, "r²SCAN+rVV10 against PBEsol": {"on_each_member's_sign": {"agree": 3, "disagree": 0}, "on_each_pair's_order": {"agree": 3, "disagree": 0}, "mean_difference": -0.0207, "mean_absolute_difference_as_percent_of_the_mean_size": 3.9, "mean_absolute_difference_in_changes_between_members_as_percent_of_their_mean_size": 12.2}, "RPBE against PBEsol": {"on_each_member's_sign": {"agree": 3, "disagree": 0}, "on_each_pair's_order": {"agree": 3, "disagree": 0}, "mean_difference": 0.169, "mean_absolute_difference_as_percent_of_the_mean_size": 31.7, "mean_absolute_difference_in_changes_between_members_as_percent_of_their_mean_size": 26.1}}}, {"quantity": "adsorption energy at the step's foot, in eV", "methods_and_checks": ["Plane-wave PAW in the DFT code. Sites and paths were searched on a learned potential that was corrected to each member's first method, and were converged in every semilocal one, while any hybrid's values are single points. The steps lie only four to six rows apart, and wider terraces weren't tried. That, the slab's thinness and its k-mesh can each move a small value by a large part of itself. An adsorption energy is from the clean slab and the free atom, and is negative where the atom binds. Against 26 measured adsorption energies of metal atoms, nearly all on metals, r²SCAN+rVV10's median error is 26% (0.53 eV; always guessing the measured median gives 15%), and it binds too strongly in 21. That misses our mark of 10%."], "members": [{"member": "a B step (with a triangular microfacet) of Pd(111)", "note": "Its own record lists a doubt.", "PBEsol": -3.279, "r²SCAN+rVV10": -3.392, "RPBE": -2.267}, {"member": "a close-packed step of Pd(100)", "note": "Its own record lists a doubt.", "PBEsol": -3.365, "r²SCAN+rVV10": -3.464, "RPBE": -2.343}, {"member": "an A step (with a square microfacet) of Pd(111)", "note": "Its own record lists a doubt.", "PBEsol": -3.361, "r²SCAN+rVV10": -3.452, "RPBE": -2.344}], "agreement": {"margin": 0.02, "all methods": {"on_each_member's_sign": {"agree": 3, "disagree": 0}, "on_each_pair's_order": {"agree": 2, "disagree": 0, "too_close_to_tell": 1}}, "r²SCAN+rVV10 against PBEsol": {"on_each_member's_sign": {"agree": 3, "disagree": 0}, "on_each_pair's_order": {"agree": 2, "disagree": 0, "too_close_to_tell": 1}, "mean_difference": -0.101, "mean_absolute_difference_as_percent_of_the_mean_size": 3.0, "mean_absolute_difference_in_changes_between_members_as_percent_of_their_mean_size": 25.6}, "RPBE against PBEsol": {"on_each_member's_sign": {"agree": 3, "disagree": 0}, "on_each_pair's_order": {"agree": 2, "disagree": 0, "too_close_to_tell": 1}, "mean_difference": 1.02, "mean_absolute_difference_as_percent_of_the_mean_size": 30.5, "mean_absolute_difference_in_changes_between_members_as_percent_of_their_mean_size": 11.6}}}]}